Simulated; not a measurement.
{"formula": "PbCu2TeO6", "space_group": "P1", "property": "refractive index and optical absorption", "method": {"name": "r²SCAN by independent particles, moved to HSE06's gap, without excitons, local fields, phonons or spin–orbit coupling", "program": "dft", "known_error": "We have no test on magnets, and in our tests on 54 other crystals with direct gaps over 1.2 eV, it missed the refractive index measured below the gap by 3% on average."}, "notes": ["The onsets share the error of HSE06's gap. In our tests on nine magnetic oxides of copper, HSE06's gap was always wider than the measured one, by 1.4 eV on average.", "The remaining notes are on the crystal's structure and ground state.", "r²SCAN binds monovalent Cu in oxides too weakly against divalent Cu and the metal, by about 0.1 eV for each Cu atom in our test against measurement. So it makes Cu₂O unstable against CuO and Cu, though the real one is stable.", "r²SCAN can choose the wrong magnetic order, or give one to a crystal that really has none."], "caution": "Some of these results are doubtful; see the notes after them.", "structure": {"cell": {"a": 5.178, "b": 5.481, "c": 5.762, "alpha": 70.28, "beta": 66.34, "gamma": 64.92}, "sites": [["Pb", "1a", 0, 0, 0], ["Cu", "1a", 0.2705, 0.3884, 0.1228], ["Cu", "1a", 0.8504, 0.7276, 0.6139], ["Te", "1a", 0.5122, 0.4253, 0.5609], ["O", "1a", 0.1409, 0.3916, 0.847], ["O", "1a", 0.2474, 0.7562, 0.4171], ["O", "1a", 0.5179, 0.5893, 0.816], ["O", "1a", 0.5343, 0.234, 0.3262], ["O", "1a", 0.7116, 0.066, 0.7426], ["O", "1a", 0.8751, 0.5152, 0.3727]], "relaxed_in": "r²SCAN", "starting_structure": "a calculated one from the Alexandria database"}, "values": {"refractive_index_at_long_wavelengths": 2.2, "electronic_permittivity": 4.84, "refractive_index_at_589_nm": 2.35, "refractive_index_at_589_nm_by_polarisation": {"at 22° from b": 2.2, "at 27° from c": 2.31, "at 43° from a": 2.52}, "birefringence_at_long_wavelengths": 0.192, "birefringence_at_589_nm": 0.317, "abbe_number": 7.2, "onset_of_direct_absorption_at_1_per_μm_eV": 2.82, "onset_above_band_gap_eV": 0.01, "onset_of_direct_absorption_at_10_per_μm_eV": 2.87, "direct_absorption_at_589_nm_per_μm": 0, "efficiency_of_an_ideal_solar_cell_0.5_μm_thick_by_direct_absorption_percent": 6.8}, "ground_state": {"method": "r²SCAN", "program": "dft", "energy_above_hull_meV_per_atom": 85, "magnetic_order": "antiferromagnetic"}, "notes_on_the_results": {"notes": ["Every transition is moved up by 1.99 eV, which makes the least direct gap 2.82 eV, as in HSE06. That is also its band gap, to within 0.02 eV.", "The transition across r²SCAN's least direct gap is weak: its Kane energy 2|p|²/m is 0.25 eV, as a mean over polarisations. No transition at that point up to 3.0 eV higher has a mean Kane energy of 1 eV. But absorption is strong just above that gap, so the transition across the least direct gap doesn't describe the edge.", "Some polarisation reaches 1 per μm at 2.82 eV, and at 3.04 eV all of them do, a spread of 0.22 eV. The first polarisation lies at 38° from a and the last at 21° from b, 90° apart.", "Up to 10 eV, the mean ε₂, smoothed by 0.1 eV, has peaks of 3.4 at 3.2 eV, 3.5 at 6.1 eV and 4.3 at 7.7 eV.", "Sunlight (AM1.5G) offers 3.0 mA/cm² above the band gap of 2.81 eV, of which a film 500 nm thick on a mirror, with no reflection at its front, absorbs 3.0. With only the radiative loss of a perfect absorber with that gap, a film's efficiency would be 6.8%. That is as uncertain as the absorption near the edge.", "The shift exceeds the gap that it corrects, so the strength of the absorption near the edge is uncertain. Where that absorption is strong, the index is uncertain too, even at long wavelengths. In a magnet one shift for all transitions is crude, and those within an ion's own shell, which colour many such crystals, are missing. If p, d or f levels of Pb and Te form a band edge, spin–orbit coupling mixes them, which can brighten a weak or forbidden transition, though not one that parity forbids, and can shrink the spread between polarisations.", "The remaining notes are on the crystal's structure and ground state.", "Without a U, the gap in r²SCAN of a compound with moments on an open d shell can be several times too narrow."]}, "run_times": {"this_property": ["HSE06 single point with band energies (20 atoms, 30 k-points, bands at 8 k-points, spin-polarised): 56 s on 16 vCPUs (AMD EPYC).", "r²SCAN single point with independent-particle optics (20 atoms, 160 k-points, 80-point k-mesh for the optics, 163 bands, k·p interpolation between the k-points, spin-polarised): 61 s on 16 vCPUs (AMD EPYC).", "r²SCAN single point with independent-particle optics (20 atoms, 160 k-points, 1 k-point for the optics, 26 empty bands, spin-polarised): 76 s on 16 vCPUs (AMD EPYC).", "Together these used 51 vCPU-minutes."]}}